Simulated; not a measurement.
{"formula": "Rb3Cd2PdF9", "space_group": "P-3m1", "property": "magnetic ground state among collinear orders", "method": {"name": "r²SCAN", "program": "dft", "known_error": "On insulators without a U in our tests, it told rightly whether a magnet has a net moment or is an antiferromagnet in 124 of 135, missed measured ordered moments by 0.4 μB on average, and gave an order to 9 of 22 that really have none. Its competing phases and elements may have used any of our builds. Put on one zero, their energies agreed within 0.13 meV per atom in nine of ten, but about one magnetic run in fifty ended in another state."}, "notes": ["The moments are spins alone, and a site's is that within a sphere whose radius is about 0.4 of its atom's shortest bond.", "A label such as F2 counts that element's sites, in the structure's order."], "caution": "Some of these results are doubtful; see the notes after them.", "values": {"magnetic_order": "antiferromagnetic", "kind_of_order_is_decided_in_this_method": true, "net_moment_μB_per_formula_unit": 0.0, "site_moments_μB": {"Pd": [1.4, -1.4], "F2": [0.06, -0.06]}, "list_of_orders": [{"order": "the ground state's order (spins opposed in 2/3 of the Pd–Pd pairs at 6.20 Å and all at 7.60 Å)", "energy_meV_per_magnetic_atom": -11.5}, {"order": "spins opposed in 2/3 of the Pd–Pd pairs at 6.20 Å and none at 7.60 Å", "energy_meV_per_magnetic_atom": -11.5}, {"order": "spins opposed in none of the Pd–Pd pairs at 6.20 Å and all at 7.60 Å", "energy_meV_per_magnetic_atom": -0.5}, {"order": "parallel spins", "energy_meV_per_magnetic_atom": 0}]}, "structure": {"cell": {"a": 6.198, "c": 7.596}, "sites": [["Rb", "1a", 0, 0, 0], ["Rb", "2d", "1/3", "2/3", 0.3375], ["Cd", "2d", "1/3", "2/3", 0.8315], ["Pd", "1b", 0, 0, 0.5], ["F", "3e", 0.5, 0, 0], ["F", "6i", 0.1653, 0.8347, 0.664]], "relaxed_in": "r²SCAN", "starting_structure": "a calculated one from the Alexandria database"}, "ground_state": {"method": "r²SCAN", "program": "dft", "energy_above_hull_meV_per_atom": 13}, "notes_on_the_results": {"notes": ["By their coarse meshes of k-points, the list's energies can be several meV off.", "Spins are opposed in 2/3 of the Pd–Pd pairs at 6.20 Å and in all at 7.60 Å. The spins form alternating (011) layers, 4.4 Å apart. With its spins parallel, the net moment is 2.00 μB per formula unit, which counts the spin outside the spheres too.", "This is the lowest state found from five collinear starts. The list's distances and energies, per Pd, are from rougher runs with fewer k-points, on the structure relaxed from parallel spins. With the full k-points, and relaxed only where that promised a gain, this state lies 11.5 meV per Pd below parallel spins. Relaxing this order promised next to no gain, so its structure is the one to which the parallel start relaxed. The list leaves out the state without moments, which lies at +984.", "By our own fit to the orders' energies, the Pd–Pd pairs at 6.20 Å favour opposed spins, yet this order has 1/3 of them parallel. So a non-collinear order, which this search leaves out, is likely to be lower.", "Without a U, the gap in r²SCAN of a compound with moments on an open d shell can be several times too narrow."]}}